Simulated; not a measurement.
{"property": "energy of a planar fault", "host": "ZnSe", "host_structure": "zinc-blende", "fault": "antiphase boundary on (1 1 0)", "series": ["The antiphase boundary on (1 1 0) in zinc-blende crystals", "Planar faults in zinc-blende ZnSe"], "definition": "The energy is the excess over the perfect crystal, for each unit of the fault's area. The two elements change places across the boundary, so that as built like atoms bond, as many of each. As it relaxed, its two sides moved 0.8 Å sideways from the ideal structure's.", "method": "r²SCAN, with plane waves and PAW, in a periodic cell of 60 atoms with no vacuum, and two boundaries in its 60 Å. The learned potential PET-MAD relaxed 4 shaken starts, and 4 in cells doubled in the plane. r²SCAN relaxed the ideal structure, the potential's lowest, the form that it took with added electrons and a shake of the best, with the atoms and the cell's third vector free. No atom was added or removed. The plane waves faded out smoothly about a cutoff of 450 eV, with Gaussian smearing of 0.01 eV, and energies are taken to zero width. It was relaxed on 7×5×1 k-points, and its energy is on 12×8×1. The DFT code's search for lower electronic states ran on each final structure, and included magnetic ones. HSE06, PBEsol and LDA repeated it as single points on r²SCAN's structures, at 300, 300 and 300 eV. The structures were scaled by 0.994 for PBEsol and 0.983 for LDA, which brings the pure host to that functional's own volume. HSE06 took the coarser mesh, and its energies add r²SCAN's change from that to the finer one. TASK gave band edges alone. There is no spin–orbit coupling, and no vibration or temperature. Neighbours are listed out to 2.99 Å, or to 1.22 times the nearest one's distance if that is more.", "known_errors": "Boundaries of this sort haven't been checked against measurements. Cells half as long again moved 14 faults' energies by 1.2 mJ/m² (0.5%) on average, and at most by 9 (2.5%). A search with about three times the starts changed none of 19 boundaries drawn at random.", "doubts": ["Some of these results are doubtful; see the notes after them."], "fault_energy_mJ_per_m2": {"r2SCAN": 1940, "HSE06": 1985, "PBEsol": 1755, "LDA": 1817}, "agreement": "The methods agree on the sign. They span 230, or 12% of their mean size.", "band_edges": {"about": "These are one-electron levels of the repeated cell, with no exciton. Each shift is from the perfect crystal's edge, aligned by the atoms' potentials midway between faults, and a narrowing over the gap means that the bands overlap. r²SCAN looked for the edges at the crystal's valleys and along lines of the plane's zone, and the other functionals took its best k-points, which are in the cell's first two reciprocal vectors. A share is a level's within 4 Å of a fault's middle, where 27% of the atoms lie. A level that the fault binds weakly or repels depends on the faults' spacing. A shift away from the gap comes from the repetition, and a lone fault has none. Against 12 measured falls of an exciton's energy at stacking faults, HSE06's narrowing had a median error of 23% (0.03 eV). It was within 15% for six of seven faults in 4H-SiC and 78% too large for the (4,1) fault, and 31 to 52% too small in GaN, ZnO and GaAs. Other boundaries' levels weren't checked. Cells half as long again moved five narrowings by 0.02 eV (14%) on average, and more than doubled 3C-SiC's, which is polar.", "HSE06": {"perfect_gap_eV": 2.42, "narrowing_eV": 1.19, "last_filled_level": {"shift_eV": 0.84, "share_near_a_fault": 0.94, "k_in_the_plane": [0.5, 0.0]}, "first_empty_level": {"shift_eV": -0.35, "share_near_a_fault": 0.57, "k_in_the_plane": [0.0, 0.0]}}, "r2SCAN": {"perfect_gap_eV": 1.875, "narrowing_eV": 1.064, "last_filled_level": {"shift_eV": 0.677, "share_near_a_fault": 0.83, "k_in_the_plane": [0.2, 0.0]}, "first_empty_level": {"shift_eV": -0.388, "share_near_a_fault": 0.59, "k_in_the_plane": [0.0, 0.0]}}, "TASK": {"perfect_gap_eV": 2.937, "narrowing_eV": 1.686, "last_filled_level": {"shift_eV": 0.828, "share_near_a_fault": 0.85, "k_in_the_plane": [0.2, 0.0]}, "first_empty_level": {"shift_eV": -0.858, "share_near_a_fault": 0.79, "k_in_the_plane": [0.0, 0.0]}}, "agreement_on_the_narrowing": "The methods agree on the sign. They span 0.622, or 47% of their mean size."}, "at_the_fault_r2SCAN": {"energy_for_each_cell_of_the_plane_meV": 2749.8, "area_of_that_cell_ang2": 22.71, "on_the_coarser_mesh_mJ_per_m2": 1940, "expansion_along_the_normal_ang": 0.153, "nearest_inequivalent_atoms": [{"element": "Zn", "height_ang": -5.12, "neighbours_ang": "1 Se at 2.432, 1 Se at 2.444, 2 Se at 2.454", "bader_charge_e": 0.83}, {"element": "Se", "height_ang": -5.05, "neighbours_ang": "2 Zn at 2.454, 1 Zn at 2.464, 1 Zn at 2.475", "bader_charge_e": -0.83}, {"element": "Se", "height_ang": -3.14, "neighbours_ang": "3 Zn at 2.435, 1 Zn at 2.488", "bader_charge_e": -0.84}, {"element": "Zn", "height_ang": -3.05, "neighbours_ang": "2 Se at 2.436, 1 Se at 2.475, 1 Se at 2.538", "bader_charge_e": 0.83}, {"element": "Se", "height_ang": -1.1, "neighbours_ang": "1 Se at 2.414, 1 Zn at 2.538, 2 Zn at 2.571", "bader_charge_e": -0.45}, {"element": "Zn", "height_ang": -0.89, "neighbours_ang": "1 Zn at 2.318, 1 Se at 2.488, 2 Se at 2.571", "bader_charge_e": 0.46}]}, "starts_on_the_coarser_mesh_r2SCAN": [{"start": "the ideal structure", "atoms": 60, "energy_mJ_per_m2": 1940, "sideways_move_from_the_ideal_ang": 0.76, "ended": "as the one given"}, {"start": "the potential's lowest", "atoms": 60, "energy_mJ_per_m2": 1940, "sideways_move_from_the_ideal_ang": 0.76}, {"start": "the form that it took with added electrons", "atoms": 60, "energy_mJ_per_m2": 797, "sideways_move_from_the_ideal_ang": 1.88, "ended": "as another structure"}, {"start": "a shake of the best", "atoms": 60, "energy_mJ_per_m2": 1940, "sideways_move_from_the_ideal_ang": 0.76}], "perfect_crystal_r2SCAN": {"space_group": "F-43m (216)", "unstrained_cell_to_which_the_indices_refer": {"a_ang": 5.667, "b_ang": 5.667, "c_ang": 5.667, "alpha": 90.0, "beta": 90.0, "gamma": 90.0}, "bulk_modulus_at_fixed_shape_and_sites_GPa": 65, "unstrained_gap_eV": 1.88, "atoms": [{"element": "Zn", "neighbours_ang": "4 Se at 2.454", "bader_charge_e": 0.84}, {"element": "Se", "neighbours_ang": "4 Zn at 2.454", "bader_charge_e": -0.84}]}, "structure_r2SCAN": {"space_group": "Pmma (51)", "cell_ang": [[4.007, 0.0, 0.0], [0.0, 5.667, 0.0], [0.0, 0.0, 60.409]], "atoms_ang": ["Zn 2.003 3.212 0.841", "Se 0.000 4.629 0.847", "Zn 0.000 0.377 2.855", "Se 2.003 1.793 2.841", "Zn 2.003 3.213 4.837", "Se 0.000 4.630 4.864", "Zn 0.000 0.377 6.879", "Se 2.003 1.793 6.832", "Zn 2.003 3.216 8.819", "Se 0.000 4.631 8.897", "Zn 0.000 0.430 10.892", "Se 2.003 1.812 10.805", "Zn 2.003 2.871 13.056", "Se 0.000 4.468 12.840", "Se 0.000 -0.218 15.046", "Zn 2.003 1.379 14.829", "Se 2.003 2.438 17.081", "Zn 0.000 3.820 16.993", "Se 0.000 -0.381 18.988", "Zn 2.003 1.034 19.067", "Se 2.003 2.457 21.053", "Zn 0.000 3.872 21.006", "Se 0.000 -0.380 23.022", "Zn 2.003 1.037 23.049", "Se 2.003 2.457 25.045", "Zn 0.000 3.873 25.030", "Se 0.000 -0.379 27.039", "Zn 2.003 1.038 27.045", "Se 2.003 2.456 29.045", "Zn 0.000 3.873 29.045", "Se 0.000 -0.379 31.051", "Zn 2.003 1.038 31.045", "Se 2.003 2.457 33.045", "Zn 0.000 3.873 33.060", "Se 0.000 -0.380 35.068", "Zn 2.003 1.037 35.041", "Se 2.003 2.457 37.037", "Zn 0.000 3.872 37.084", "Se 0.000 -0.381 39.102", "Zn 2.003 1.034 39.023", "Se 2.003 2.438 41.009", "Zn 0.000 3.820 41.097", "Se 0.000 -0.218 43.044", "Zn 2.003 1.379 43.260", "Zn 2.003 2.871 45.034", "Se 0.000 4.468 45.250", "Zn 0.000 0.430 47.198", "Se 2.003 1.812 47.285", "Zn 2.003 3.216 49.271", "Se 0.000 4.631 49.193", "Zn 0.000 0.377 51.211", "Se 2.003 1.793 51.258", "Zn 2.003 3.213 53.253", "Se 0.000 4.630 53.226", "Zn 0.000 0.377 55.235", "Se 2.003 1.793 55.249", "Zn 2.003 3.212 57.249", "Se 0.000 4.629 57.243", "Zn 0.000 0.377 59.250", "Se 2.003 1.794 59.250"]}, "notes_on_the_results": {"doubts": ["This boundary is only metastable. "]}, "run_times": ["r²SCAN relaxation of the perfect crystal, in the DFT code (2 atoms): 9 s on 8 vCPUs (AMD EPYC).", "a search of a boundary's structures on the learned potential PET-MAD (60 atoms): 50 s on 16 vCPUs (AMD EPYC).", "r²SCAN relaxation of a fault, with single points of it and of the perfect crystal, in the DFT code, 2 runs (60 atoms): 1,029 to 1,681 s each on 16 vCPUs (AMD EPYC, Intel Xeon).", "r²SCAN relaxation of a fault under its strain or carriers, with single points of it and of the perfect crystal, in the DFT code, in which at least one calculation stopped for want of memory (60 atoms): 5,696 s on 32 vCPUs (AMD EPYC).", "HSE06 single points on r²SCAN's structures, in the DFT code (60 atoms): 1,299 s on 16 vCPUs (Intel Xeon 6975P-C).", "PBEsol search for the perfect crystal's volume, in the DFT code (2 atoms): 4 s on 8 vCPUs (AMD EPYC).", "PBEsol single points on r²SCAN's structures, in the DFT code (60 atoms): 475 s on 16 vCPUs (AMD EPYC 9755).", "LDA search for the perfect crystal's volume, in the DFT code (2 atoms): 4 s on 8 vCPUs (AMD EPYC).", "LDA single points on r²SCAN's structures, in the DFT code (60 atoms): 261 s on 16 vCPUs (AMD EPYC 9755).", "TASK single points on r²SCAN's structures, in the DFT code (60 atoms): 30 s on one H100."]}